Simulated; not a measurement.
{"material": "amorphous Hf₇₇Ti₂₃ oxide", "family": "amorphous high-κ oxides", "design": {"base": "Hf", "second": "Ti", "second_percent": 23, "third": null, "third_percent": 0, "fourth": null, "fourth_percent": 0, "nitrogen": 0}, "nominal_atomic_percent": {"Hf": 25.67, "O": 66.67, "Ti": 7.67}, "method": "One cell of this glass, which learned potentials quenched from the melt and DFT then relaxed. One cell's values scatter about the glass's. Springs kept the hot anions from pairing. So fast a quench leaves more disorder than a real glass has, and the composition may really crystallise or unmix. VASP then calculated the cells in r²SCAN+rVV10 at one k-point, without spin. A cell counts as relaxed if no force is over 0.15 eV/Å. A learned potential proposes how the ions follow a strain or a field, and directions in which it slides are pinned. That can leave one cell's modulus a fifth too high. The moduli are Voigt's averages, an upper bound. Neighbours are counted within 1.32 times the cation's usual distance to its three nearest anions, and their means are over the cations. The mean bond length averages each kind of bond's median. The formation energy is from the elements' crystals and molecules, whose runs had their own cutoff and k-meshes, with no correction. The electrons' responses are plain r²SCAN's. The spectrum is of independent electrons on a finer mesh, with the empty bands raised by HSE06's shift. Tauc's line is fitted where α is 30,000 to 200,000 per cm, and no gap is given where it ends well below the cells' lowest transitions. The index is at 633 nm, from ε∞ in a finite field, with that spectrum's dispersion.", "check_against_measurements": {"summary": "Against measurements on dense films and bulk glasses of oxides and oxynitrides, this method's mean error, and its root-mean-square error in a change, were: density 1% low and 5% (45 cases); Young's modulus 18% low and 21% (29 cases); index 1% high and 3% (34 cases); dielectric constant κ 3% low and 37% (76 cases); Tauc gap 13% low and 23% (31 cases, and 1 with no value). Over amorphous materials of all sorts, they were 1% high and 2% for 50 bond lengths, and 1% high and 13% for 53 coordination numbers. No formation energy or thermal conductivity was compared.", "properties": {"density": {"bar": "met", "least_change_taken_as_resolved": "12%"}, "Young's modulus": {"bar": "missed, with an error in a change of 21% (23% among films), against a bar of 11% and 64% for predicting no change", "least_change_taken_as_resolved": "26%"}, "refractive index": {"bar": "missed, with an error in a change of 4.1% among films, against a bar of 3.5% and 19% for predicting no change", "least_change_taken_as_resolved": "7%"}, "dielectric constant κ": {"bar": "missed, with an error in a change of 37% (45% among films), against a bar of 15% and 90% for predicting no change", "least_change_taken_as_resolved": "57%"}, "Tauc gap": {"bar": "missed, with an error in a change of 23%, against a bar of 9% and 39% for predicting no change", "least_change_taken_as_resolved": "26%"}, "mean bond length": {"bar": "missed, with an error in a change of 2.7% among films, against a bar of 2% and 22% for predicting no change", "least_change_taken_as_resolved": "4%"}, "mean coordination number": {"bar": "missed, with an error in a change of 13% (15% among films), against a bar of 10% and 69% for predicting no change", "least_change_taken_as_resolved": "17%"}}}, "atoms_in_the_cell": {"Hf": 26, "O": 68, "Ti": 8}, "density_g_per_cm3": 8.246, "youngs_modulus_gpa": 116.176, "mean_coordination": 6.176, "mean_bond_length_angstrom": 2.07, "formation_energy_ev_per_atom": -3.622, "static_dielectric_constant": 20.387, "refractive_index": 2.159, "tauc_gap_ev": 4.103, "bulk_modulus_gpa": 122.879, "shear_modulus_gpa": 43.271, "electronic_dielectric_constant": 4.492, "hse06_gap_between_levels_at_gamma_ev": 4.13, "failures": [], "structure_from_the_learned_potential": {"cubic_cell_side_angstrom": 10.724, "positions_angstrom": {"Hf": [[9.393, 6.641, 10.553], [2.006, 8.351, 0.5], [1.277, 2.95, 2.372], [3.798, 9.559, 5.579], [4.275, 10.563, 8.539], [1.05, 0.689, 10.63], [0.009, 5.397, 7.881], [6.292, 5.128, 0.723], [3.941, 0.258, 2.202], [6.487, 1.54, 10.379], [6.814, 8.66, 8.246], [7.846, 4.413, 6.781], [3.746, 3.539, 0.234], [3.782, 6.083, 8.733], [5.044, 3.29, 7.533], [2.905, 2.048, 5.052], [5.485, 6.738, 5.994], [1.107, 8.354, 8.206], [5.417, 4.062, 3.833], [1.001, 6.055, 2.209], [7.783, 1.737, 5.001], [6.987, 8.871, 0.82], [2.477, 5.636, 5.532], [9.312, 3.278, 9.987], [8.868, 5.083, 3.433], [4.461, 7.545, 2.833]], "O": [[4.758, 0.182, 4.189], [5.328, 9.457, 2.078], [4.8, 1.402, 0.853], [6.035, 7.103, 1.507], [0.671, 8.355, 2.462], [3.528, 3.907, 8.905], [9.52, 1.478, 6.33], [2.716, 9.437, 7.509], [5.329, 9.632, 7.106], [2.859, 7.813, 9.512], [2.528, 10.242, 1.011], [5.322, 7.178, 8.027], [10.365, 10.672, 1.473], [2.413, 0.698, 9.027], [10.595, 4.831, 9.821], [10.174, 7.218, 8.705], [7.627, 0.149, 0.73], [4.599, 3.002, 5.562], [6.344, 4.722, 7.984], [1.499, 6.728, 4.135], [4.773, 4.133, 1.939], [7.777, 9.31, 2.813], [5.579, 8.353, 4.587], [5.761, 9.809, 9.81], [9.017, 8.311, 0.997], [9.462, 3.748, 7.864], [4.144, 5.23, 6.757], [4.498, 6.006, 4.134], [3.617, 0.795, 6.622], [8.036, 1.845, 9.006], [0.781, 9.414, 9.962], [10.468, 1.527, 9.333], [8.912, 6.892, 4.181], [2.229, 2.178, 0.581], [0.674, 6.902, 0.361], [2.851, 1.702, 3.062], [6.919, 2.632, 6.597], [10.049, 9.206, 4.36], [0.725, 2.137, 4.264], [7.965, 2.639, 0.744], [6.441, 2.384, 3.734], [5.246, 1.56, 8.667], [8.075, 5.048, 10.399], [1.825, 10.279, 5.296], [0.378, 7.932, 6.188], [2.935, 7.032, 1.728], [2.716, 3.996, 4.351], [10.458, 2.431, 1.041], [8.902, 1.325, 3.315], [1.877, 6.263, 7.748], [8.945, 3.635, 4.997], [4.469, 5.609, 10.542], [7.519, 7.704, 9.891], [3.087, 8.963, 3.612], [7.106, 4.796, 2.6], [6.68, 5.207, 5.228], [7.444, 7.801, 6.473], [9.227, 5.996, 6.61], [5.768, 3.44, 10.373], [9.638, 5.882, 1.752], [2.105, 4.524, 1.447], [0.176, 10.227, 7.62], [0.77, 4.569, 6.121], [7.347, 10.542, 5.225], [1.483, 2.168, 6.636], [3.505, 7.546, 5.903], [8.281, 10.012, 8.117], [0.122, 4.429, 3.219]], "Ti": [[1.12, 8.657, 4.441], [8.943, 1.284, 1.605], [1.69, 0.429, 7.265], [10.68, 2.896, 5.652], [6.398, 9.857, 3.921], [9.199, 7.674, 5.733], [9.27, 0.742, 8.027], [9.734, 9.219, 2.454]]}}, "structure_relaxed_by_dft": {"cubic_cell_side_angstrom": 10.717, "positions_angstrom": {"Hf": [[9.384, 6.638, 10.547], [2.004, 8.346, 0.501], [1.294, 2.953, 2.381], [3.802, 9.544, 5.59], [4.269, 10.556, 8.544], [1.043, 0.688, 10.63], [0.024, 5.393, 7.877], [6.289, 5.114, 0.716], [3.929, 0.249, 2.206], [6.48, 1.534, 10.37], [6.805, 8.652, 8.237], [7.849, 4.417, 6.782], [3.74, 3.534, 0.227], [3.787, 6.083, 8.723], [5.048, 3.286, 7.513], [2.906, 2.038, 5.05], [5.49, 6.717, 5.992], [1.106, 8.358, 8.2], [5.421, 4.066, 3.818], [1.003, 6.05, 2.207], [7.769, 1.738, 4.998], [6.975, 8.86, 0.819], [2.483, 5.633, 5.527], [9.316, 3.28, 9.986], [8.861, 5.085, 3.43], [4.467, 7.535, 2.832]], "O": [[4.746, 0.171, 4.192], [5.313, 9.438, 2.071], [4.79, 1.381, 0.839], [6.041, 7.09, 1.519], [0.678, 8.365, 2.454], [3.528, 3.909, 8.901], [9.507, 1.486, 6.323], [2.715, 9.446, 7.506], [5.322, 9.627, 7.106], [2.859, 7.807, 9.504], [2.507, 10.24, 1.024], [5.314, 7.186, 8.02], [10.348, 10.663, 1.461], [2.412, 0.695, 9.036], [10.603, 4.824, 9.819], [10.178, 7.207, 8.698], [7.622, 0.145, 0.737], [4.593, 3.009, 5.547], [6.33, 4.755, 7.959], [1.49, 6.728, 4.138], [4.773, 4.125, 1.925], [7.761, 9.305, 2.814], [5.569, 8.335, 4.591], [5.764, 9.8, 9.805], [9.005, 8.296, 1.009], [9.451, 3.748, 7.867], [4.138, 5.22, 6.752], [4.479, 5.993, 4.146], [3.607, 0.806, 6.629], [8.035, 1.841, 8.999], [0.775, 9.412, 9.959], [10.473, 1.533, 9.312], [8.921, 6.901, 4.173], [2.226, 2.178, 0.59], [0.667, 6.902, 0.367], [2.87, 1.713, 3.057], [6.907, 2.636, 6.6], [10.046, 9.21, 4.354], [0.731, 2.119, 4.254], [7.958, 2.639, 0.743], [6.422, 2.366, 3.728], [5.242, 1.558, 8.659], [8.076, 5.041, 10.383], [1.831, 10.265, 5.293], [0.368, 7.93, 6.191], [2.93, 7.035, 1.74], [2.69, 3.986, 4.336], [10.452, 2.431, 1.042], [8.899, 1.327, 3.325], [1.883, 6.268, 7.727], [8.928, 3.629, 4.997], [4.473, 5.612, 10.533], [7.519, 7.7, 9.883], [3.09, 8.959, 3.609], [7.101, 4.785, 2.595], [6.685, 5.203, 5.209], [7.424, 7.775, 6.465], [9.229, 5.991, 6.6], [5.768, 3.433, 10.353], [9.625, 5.86, 1.747], [2.111, 4.526, 1.446], [0.182, 10.222, 7.61], [0.769, 4.56, 6.114], [7.33, 10.535, 5.228], [1.483, 2.169, 6.622], [3.495, 7.541, 5.904], [8.286, 9.995, 8.105], [0.119, 4.422, 3.229]], "Ti": [[1.133, 8.656, 4.425], [8.932, 1.291, 1.606], [1.687, 0.445, 7.278], [10.677, 2.902, 5.632], [6.387, 9.843, 3.926], [9.198, 7.674, 5.736], [9.261, 0.75, 8.021], [9.721, 9.215, 2.456]]}}, "run_times": ["melt and quench on the learned potential PET-MAD-S 1.6 (with VASP's single points, to correct its pressure), 5 runs (99 to 102 atoms): 3,957 to 6,307 s each on 4 vCPUs (AMD EPYC, Intel Xeon).", "r²SCAN+rVV10 relaxation in VASP, 6 runs (99 to 102 atoms): 513 to 1,749 s each on 16 vCPUs (AMD EPYC, Intel Xeon).", "r²SCAN response to a field in VASP, 4 runs (99 to 102 atoms): 1,125 to 2,092 s each on 16 vCPUs (AMD EPYC, Intel Xeon).", "r²SCAN+rVV10 force constants in VASP, 4 runs (99 to 102 atoms): 875 to 1,126 s each on 16 vCPUs (AMD EPYC).", "r²SCAN+rVV10 elastic constants in VASP, 6 runs (99 to 102 atoms): 1,048 to 4,682 s each on 16 vCPUs (AMD EPYC, Intel Xeon).", "HSE06 levels in VASP, 4 runs (99 to 102 atoms): 263 to 376 s each on 16 vCPUs (AMD EPYC).", "r²SCAN optical spectrum in VASP, 4 runs (99 to 102 atoms): 573 to 692 s each on 16 vCPUs (AMD EPYC, Intel Xeon).", "melt and quench on the learned potential PET-MAD-S 1.6 (102 atoms): 8,652 s on 4 vCPUs (AMD EPYC)."]}